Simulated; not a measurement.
{"formula": "Ir4AgB3", "space_group": "Pmmm", "property": "Bader charges", "method": {"name": "r²SCAN, with Bader's analysis of the density", "program": "our DFT code", "known_error": "In our tests on over 100 crystals, our DFT code's and VASP's mean charges of an element differed by 0.01 e in the median, and by about 0.3 e at most, in perchlorates, where our DFT code's match a calculation with all the electrons."}, "notes": ["Sites are numbered by element in the order of the structure's list, and are given only where an element's atoms differ by 0.05 e or more.", "A Bader charge is not an oxidation state: in a salt it's usually smaller, and in an alloy it also counts how the atoms share the space.", "Our own script averages the atoms' charges, and gives any maximum of the density on a bond between two like atoms of a non-metal or metalloid to those atoms.", "Electrons between the atoms, as in an electride, count as an atom's unless the density has a maximum there.", "The values leave out spin–orbit coupling."], "values": {"mean_charges_e": {"Ir": -0.26, "Ag": 0.18, "B": 0.29}, "charges_of_unlike_sites_e": {"Ir1": -0.17, "Ir2": -0.33, "Ir3": -0.21, "Ir4": -0.33}, "mean_basin_volumes_Å3": {"Ir": 15.5, "Ag": 15.3, "B": 6.0}}, "structure": {"cell": {"a": 2.805, "b": 2.831, "c": 24.072}, "sites": [["Ir", "2q", 0, 0, 0.3049], ["Ir", "2r", 0, 0.5, 0.4096], ["Ir", "2s", 0.5, 0, 0.1983], ["Ir", "2t", 0.5, 0.5, 0.091], ["Ag", "1a", 0, 0, 0], ["Ag", "1d", 0.5, 0, 0.5], ["B", "2q", 0, 0, 0.1251], ["B", "2r", 0, 0.5, 0.2399], ["B", "2s", 0.5, 0, 0.3732]], "relaxed_in": "r²SCAN", "starting_structure": "a calculated one, made by putting other elements into a structure from the Materials Project or the Crystallography Open Database and relaxing it with the learned potential PET-OMat"}, "ground_state": {"method": "r²SCAN", "program": "our DFT code", "energy_above_hull_meV_per_atom": 30, "magnetic_order": "none"}, "run_times": {"this_property": ["Our DFT code, r²SCAN single point with Bader charges (16 atoms, 540 k-points): 21 s on 16 vCPUs (AMD EPYC)."]}}